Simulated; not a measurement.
{"series": "A molecule breaks one of a surface atom's bonds (the proton's relay: none; the surface: Si(111), with one Br on each top Si atom; the site: 1; the bond: to *Si (a back bond); the atom's end groups: Br; the atom's bonds to the solid: 3)", "what_changes": "the etchant", "about": "These values are gathered from the members' own records, and the series may have further members that aren't given here. A pair of members is compared in the methods that have both. The methods disagree on it if two put it in opposite orders, each by more than any stated margin, and it's otherwise too close to tell if one is within that margin. Signs are counted likewise. A percentage is null where the mean size is within the margin. Agreement between methods doesn't show that they're right.", "quantities": [{"quantity": "the adsorption energy, in eV", "methods_and_checks": [{"for": ["Br₂"], "about": "Plane-wave PAW DFT on slabs in the DFT code, with no zero-point terms. A learned potential proposed the structures, r²SCAN+rVV10 converged them, and any other method is a single point on those. Where 17 saddles from the same search were set against experiments, mostly for small molecules on silicon and metals, r²SCAN+rVV10's energy from the gas was off by 0.38 eV on average (70% of their mean size), and too low in 16. Against seven measured activation energies of eliminations from silanes, halodisilanes and germanes in the gas, r²SCAN+rVV10 with zero-point terms was off by 0.18 eV on average (8%), and missed our mark on the changes between like reactions (0.28 eV off, or about 100% of their mean size). On those molecules ωB97M-V (7%) and CCSD(T) (5%) met our marks. The highest step of one atom's removal didn't predict the measured activation energies of eight whole etches of Si and SiO₂, and missed our mark. Three of those, all by halogens or their atoms, had a stage for which no path to a stable product was found, and the other five were off by 0.8 eV on average (about 80%). RPBE has no dispersion term, so can put a state that dispersion binds, as it does a large adsorbed molecule, far too high. The methods' agreement is therefore also counted without it. A value “on a cluster” is a hybrid's on the slab, corrected to the named method on a cluster that is cut from it, and so isn't independent of that hybrid's."}, {"for": ["HBr"], "about": "Plane-wave PAW DFT on slabs in the DFT code, with no zero-point terms. A learned potential proposed the structures, r²SCAN+rVV10 converged them, and any other method is a single point on those. Where 17 saddles from the same search were set against experiments, mostly for small molecules on silicon and metals, r²SCAN+rVV10's energy from the gas was off by 0.38 eV on average (70% of their mean size), and too low in 16. Against seven measured activation energies of eliminations from silanes, halodisilanes and germanes in the gas, r²SCAN+rVV10 with zero-point terms was off by 0.18 eV on average (8%), and missed our mark on the changes between like reactions (0.28 eV off, or about 100% of their mean size). On those molecules ωB97M-V (7%) and CCSD(T) (5%) met our marks. The highest step of one atom's removal didn't predict the measured activation energies of eight whole etches of Si and SiO₂, and missed our mark. Three of those, all by halogens or their atoms, had a stage for which no path to a stable product was found, and the other five were off by 0.8 eV on average (about 80%). RPBE has no dispersion term, so can put a state that dispersion binds, as it does a large adsorbed molecule, far too high. The methods' agreement is therefore also counted without it."}], "members": [{"member": "Br₂", "note": "Its own record lists a doubt.", "r²SCAN+rVV10": -0.23, "CCSD(T) on a cluster": -0.23, "HSE06-D3(BJ)": -0.25, "rev-vdW-DF2": -0.21, "RPBE": 0.07, "ωB97M-V on a cluster": -0.21}, {"member": "HBr", "note": "Its own record lists a doubt.", "r²SCAN+rVV10": -0.19, "HSE06-D3(BJ)": -0.22, "rev-vdW-DF2": -0.17, "RPBE": 0.06}], "agreement": {"margin": 0.03, "all methods but CCSD(T) on a cluster and RPBE and ωB97M-V on a cluster": {"on_each_member's_sign": {"agree": 2, "disagree": 0}, "on_each_pair's_order": {"agree": 0, "disagree": 0, "too_close_to_tell": 1}}, "all methods": {"on_each_member's_sign": {"agree": 0, "disagree": 2}, "on_each_pair's_order": {"agree": 0, "disagree": 0, "too_close_to_tell": 1}}, "HSE06-D3(BJ) against r²SCAN+rVV10": {"on_each_member's_sign": {"agree": 2, "disagree": 0}, "on_each_pair's_order": {"agree": 0, "disagree": 0, "too_close_to_tell": 1}, "mean_difference": -0.025, "mean_absolute_difference_as_percent_of_the_mean_size": 11.9, "mean_absolute_difference_in_changes_between_members_as_percent_of_their_mean_size": 25.0}, "rev-vdW-DF2 against r²SCAN+rVV10": {"on_each_member's_sign": {"agree": 2, "disagree": 0}, "on_each_pair's_order": {"agree": 1, "disagree": 0}, "mean_difference": 0.02, "mean_absolute_difference_as_percent_of_the_mean_size": 9.5, "mean_absolute_difference_in_changes_between_members_as_percent_of_their_mean_size": 0.0}, "RPBE against r²SCAN+rVV10": {"on_each_member's_sign": {"agree": 0, "disagree": 2}, "on_each_pair's_order": {"agree": 0, "disagree": 0, "too_close_to_tell": 1}, "mean_difference": 0.275, "mean_absolute_difference_as_percent_of_the_mean_size": 131.0, "mean_absolute_difference_in_changes_between_members_as_percent_of_their_mean_size": 125.0}}}]}